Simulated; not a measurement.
{"property": "capture of carriers at a defect's level", "host": "β-Si₃N₄", "formula": "Si3N4", "space_group": "P6_3/m", "defect": "Re on a site of Si", "symbol": "Re_Si", "level": "(-4/-5)", "method": "Every value is calculated by DFT, and not measured, in our plane-wave PAW DFT code. Each is under its method's name: the screened hybrid HSE06; DD-r²SCAN, which is r²SCAN with a share of 1/ε∞ = 0.248 of unscreened exact exchange; the middle-range hybrid HISS; or plain r²SCAN, whose gap is too narrow. The cell has 168 sites, on r²SCAN's lattice, with one mean-value k-point and smooth cutoffs centred on 480 eV (HSE06 and HISS) and 510 eV (DD-r²SCAN and r²SCAN). Each charge's start came from a search of many sites, shapes and spins in r²SCAN and HSE06. HSE06 relaxed those starts. To find two states that a downhill path joins, one charge's structure is then given the other charge and relaxed. Each method relaxed both states at those spins, and followed each along the line through the minima, with closed shells kept unpolarised. Lower electronic states were searched for at both minima's structures, and not at the other points. The points take a looser SCF tolerance than the default, which moved a test's energy by under 0.2 meV. Where the carrier leaves its orbital on the defect, the difference of the two curves is extended as a straight line. Levels have Kumagai and Oba's correction (Phys. Rev. B 89, 195205), and count from that method's own band edges. The ions beyond the cell are added, as a second vibration that a point charge displaces, to the relaxation energies, Huang–Rhys factors, light, barriers and cross-sections. Cross-sections follow Alkauskas, Yan and Van de Walle (Phys. Rev. B 90, 075202), on each method's anharmonic curves. All take HSE06's electron–phonon coupling with the bands within 26 meV of the edge, uncorrected for the cell's charge, and a point charge's Sommerfeld factor at HSE06's harmonic mean mass. That analysis is by our own code. There is no spin–orbit coupling, dispersion term, vibrational entropy or narrowing of the gap by vibrations.", "lab_check": {"result": "This kind missed most of the marks that were set before it was compared with measurements. Only its levels passed. The figures are HSE06's, mostly for Si, Ge and GaN, and no gate oxide or silicon nitride was checked.", "levels": "Passed in HSE06 and DD-r²SCAN, and missed in the other two. 55 of 57 were found, and missed by 0.13 eV on average (10% of the gap), and by up to 0.67. DD-r²SCAN's missed by 0.13, HISS's by 0.18 and r²SCAN's by 0.28. Differences within a host missed by 0.14 eV, which is 90% of their mean size, though those over 0.2 eV had the right sign in 93% of pairs. The only three in oxides (Ga₂O₃ and ZnO) were all about 0.4 eV too shallow (34 to 71% of their depth). HSE06's gaps of GaN and AlN are 8% too narrow, and the other hybrids' 5 to 16% too wide. Oxides' gaps may be further off.", "relaxation_energies": "Missed. 20 were too large by 0.17 eV on average (53% of the measured mean), as an offset and not a factor, and the other hybrids' were larger still. In GaN about 0.07 eV of that comes from how the measured ones are defined. Changes within a host were good to 28%, and those over 0.1 eV had the right sign in 96% of pairs. Ten phonon energies were 37% too low, largely as they leave out the ions beyond the cell.", "light": "Missed. All 16 energies were too low, by 0.45 eV on average (17%; DD-r²SCAN's missed by 12% and HISS's by 11%) and by up to 1.3 in ZnO, though changes over 0.2 eV within a host all had the right sign. Ten widths in GaN were within 11% on average, but their order was unreliable.", "cross_sections": "Missed badly. 30 of 44 got a value. The 16 that release under three times their relaxation energy were off by a median factor of 10, and by up to 10⁵. The other 14 were off by a median factor of about 6,000, and by up to 10¹⁰ or more, nearly all too low, as were all 7 at attractive centres.", "barriers": "Missed. The cross-sections' own had a value for only 11, which missed by 0.02 eV on average, or as much as their size. Of the 16 classical barriers on the curves, 8 were under 0.1 eV, and the rest were 0.12 to 2.3 eV. So a high barrier or a small cross-section here doesn't show that the real capture is slow."}, "known_error": "A random sample, of 69 levels of 25 defects, was repeated in HSE06 in a cell about twice as large, at one k-point. In gaps over 2 eV the levels moved by 0.3% of the gap on average, the relaxation energies by 1.5% of their mean and the barriers by 5% of theirs. In narrower gaps those were 1.3%, 7% and 27%, the last mostly in a few cases. Cross-sections typically moved under twofold, but at worst by over 10⁵ (in Ge). By the later, fuller set of those repeats, about one in nine distances between the minima, and one in seven Huang–Rhys factors, moved by 10% or more. Searching 26 crossings in all coordinates changed their barriers by about 20% of their mean, and lowered 5 by over 0.1 eV. In a small cell, VASP's HSE06 repeated 172 sums of the two relaxation energies to 0.3% of their mean in the wider gaps, and to 0.5% in the narrower. In one more it ended in another electronic state, and was 55% higher. A barrier that rests on an extended curve is rough. Searching 47 defects again, with three times the random moves, found a state that was over 0.1 eV lower at 5 of their 154 stable charges (3%), all in oxides.", "definitions": "Q is the mass-weighted distance along the straight line from the higher charge's minimum (x = 0) to the lower's (x = 1). A charge's relaxation energy is its energy at the other's structure above its own minimum. Its phonon energy is from the cell's curvature along Q about that minimum, and its Huang–Rhys factor counts the phonons in its relaxation. A barrier on the curves is the least classical energy at which the two states meet, with the carrier at its band's edge. Tunnelling or a crossing off the line can make a real activation energy far lower, and a repulsive centre's field adds to it. Marcus's is (released − λ)²/4λ, for the mean relaxation energy λ, where the two are within twofold. A capture is inverted if it releases more than the final charge's relaxation energy. Light's energies are vertical ones, between the level and that band's edge. They're given where they lie in the gap and both charges keep the carrier on the defect, and don't show that it glows. A width is at half height, for a Gaussian. It takes one vibration along the line for all those in the cell, and so is narrower than they would give wherever soft and stiff ones both take part. A cross-section is for direct capture by many phonons alone, into one final structure, and is the coefficient over √(3kT/m), with the density-of-states mass. It leaves out capture through excited or hydrogen-like states, other vibrations, Auger capture and light, so a real one can be far larger. The carrier is taken to be in its band, though many oxides trap holes by themselves. A host's atom between the sites, with an empty site beside it, has sometimes just swung aside by about 1 Å, with its bonds whole. A small v is a vacancy.", "notes_with_values_in_HSE06_unless_they_name_another_method": ["Some of these results are doubtful; see the notes after them."], "band_gap_eV": {"HSE06": 5.77, "DD-r²SCAN": 6.95, "HISS": 6.62, "r²SCAN": 4.99}, "level_above_valence_band_eV": {"HSE06": 4.4, "DD-r²SCAN": 4.94, "HISS": 4.94, "r²SCAN": 3.85}, "distance_between_the_minima_u½Å": {"HSE06": 1.59, "DD-r²SCAN": 1.29, "HISS": 1.26, "r²SCAN": 1.63}, "longest_move_of_an_atom_Å": {"HSE06": 0.14, "DD-r²SCAN": 0.08, "HISS": 0.07, "r²SCAN": 0.15}, "part_of_each_relaxation_energy_from_ions_beyond_the_cell_eV": 0.21, "states": [{"charge": -4, "net_spin_μB": 1, "structure_in_HSE06": "One Si lies between the sites, with 4 N at 1.72 to 1.77 Å. One N lies between the sites, with 2 Si at 1.74 to 1.78 Å and 1 Re at 2.00 Å. One Re lies 0.71 Å from a 4-fold site of Si, with 4 N at 2.00 to 2.15 Å and 2 Si at 2.43 to 2.44 Å. A 3-fold site of N is empty, 3.83 Å from the Si, 2.16 Å from the N and 1.13 Å from the Re. A 4-fold site of Si is empty, 1.21 Å from the Si, 2.95 Å from the N and 4.43 Å from the Re. The two empty sites are 5.00 Å apart. Of the host's other atoms, these have drawn apart: N–Si from 1.73 to 2.47 Å.", "relaxation_energy_eV": {"HSE06": 0.62, "DD-r²SCAN": 0.63, "HISS": 0.64, "r²SCAN": 0.6}, "phonon_energy_meV": {"HSE06": 37, "DD-r²SCAN": 46, "HISS": 48, "r²SCAN": 34}, "Huang_Rhys_factor": {"HSE06": 13.0, "DD-r²SCAN": 11.0, "HISS": 11.0, "r²SCAN": 13.0}}, {"charge": -5, "net_spin_μB": 2, "structure_in_HSE06": "One Si lies between the sites, with 4 N at 1.69 to 1.78 Å. One N lies between the sites, with 2 Si at 1.69 to 1.70 Å and 1 Re at 2.11 Å. One Re lies 0.69 Å from a 4-fold site of Si, with 4 N at 2.11 to 2.16 Å and 2 Si at 2.39 Å. A 3-fold site of N is empty, 3.86 Å from the Si, 2.23 Å from the N and 1.09 Å from the Re. A 4-fold site of Si is empty, 1.17 Å from the Si, 2.86 Å from the N and 4.51 Å from the Re. The two empty sites are 5.00 Å apart. Of the host's other atoms, these have drawn apart: N–Si from 1.73 to 2.68 Å.", "relaxation_energy_eV": {"HSE06": 0.67, "DD-r²SCAN": 0.64, "HISS": 0.65, "r²SCAN": 0.65}, "phonon_energy_meV": {"HSE06": 40, "DD-r²SCAN": 47, "HISS": 48, "r²SCAN": 39}, "Huang_Rhys_factor": {"HSE06": 13.0, "DD-r²SCAN": 11.0, "HISS": 11.0, "r²SCAN": 13.0}}], "electron_capture": {"reaction": "Re_Si(-4) + e⁻ → Re_Si(-5)", "centre": "repulsive", "energy_released_eV": {"HSE06": 1.37, "DD-r²SCAN": 2.01, "HISS": 1.68, "r²SCAN": 1.14}, "barrier_on_the_curves_eV": {"r²SCAN": 0.09}, "Marcus's_barrier_eV": {"HSE06": 0.2, "DD-r²SCAN": 0.75, "HISS": 0.42, "r²SCAN": 0.11}, "emitted_light_eV": {"HSE06": 0.69, "DD-r²SCAN": 1.37, "HISS": 1.03, "r²SCAN": 0.49}, "its_width_at_0_K_eV": {"HSE06": 0.5, "DD-r²SCAN": 0.51, "HISS": 0.52}, "absorbed_light_that_frees_the_carrier_eV": {"HSE06": 1.99, "DD-r²SCAN": 2.64, "HISS": 2.32, "r²SCAN": 1.74}, "doubts_on_the_cross_section": "The coupling along the line is very weak, as it is where symmetry forbids it, so other vibrations, or a band just past the edge, may carry the capture. A point charge overstates the repulsion of so heavy or weakly screened a carrier.", "direct_multiphonon_cross_section_at_300_K_cm²": {"HSE06": "under 1e-24", "DD-r²SCAN": "under 1e-24", "HISS": "under 1e-24", "r²SCAN": "under 1e-24"}, "in_HSE06": {"coupling_eV_per_u½Å": 0.0005, "coupling_taken_at": "Re_Si(-5)", "Sommerfeld_factor_at_300_K": 1.8e-09}}, "hole_capture": {"reaction": "Re_Si(-5) + h⁺ → Re_Si(-4)", "centre": "attractive", "energy_released_eV": {"HSE06": 4.4, "DD-r²SCAN": 4.94, "HISS": 4.94, "r²SCAN": 3.85}, "barrier_rests_on_an_extended_curve_in": "HSE06 and r²SCAN", "barrier_on_the_curves_eV": {"HSE06": "over 2.5", "DD-r²SCAN": "over 2.5", "HISS": "over 2.5", "r²SCAN": "over 2.5"}, "Marcus's_barrier_eV": {"HSE06": "over 2.5", "DD-r²SCAN": "over 2.5", "HISS": "over 2.5", "r²SCAN": "over 2.5"}, "emitted_light_eV": {"HSE06": 3.78, "DD-r²SCAN": 4.31, "HISS": 4.31, "r²SCAN": 3.25}, "its_width_at_0_K_eV": {"HSE06": 0.48, "DD-r²SCAN": 0.5, "HISS": 0.51, "r²SCAN": 0.47}, "absorbed_light_that_frees_the_carrier_eV": {"HSE06": 5.07, "DD-r²SCAN": 5.58, "HISS": 5.59, "r²SCAN": 4.5}, "doubts_on_the_cross_section": "In HSE06 the capture releases over three times its relaxation energy, where one vibration gives far too little, and other routes usually take over. An attractive centre often captures much faster through its hydrogen-like states.", "direct_multiphonon_cross_section_at_300_K_cm²": {"HSE06": "under 1e-24", "DD-r²SCAN": "under 1e-24", "HISS": "under 1e-24", "r²SCAN": "under 1e-24"}, "in_HSE06": {"coupling_eV_per_u½Å": 0.031, "coupling_taken_at": "Re_Si(-4)", "Sommerfeld_factor_at_300_K": 100.0}}, "agreement_between_methods": {"the_level_lies": {"in the gap's upper half": "HSE06, DD-r²SCAN, HISS and r²SCAN"}, "the_lower_barrier_on_the_curves_is": {"the electron's": "HSE06, DD-r²SCAN, HISS and r²SCAN"}, "the_electron's_capture_is": {"inverted": "HSE06, DD-r²SCAN, HISS and r²SCAN"}, "the_hole's_capture_is": {"inverted": "HSE06, DD-r²SCAN, HISS and r²SCAN"}, "range_of_λ_among_the_hybrids_as_percent_of_its_mean": 2}, "atoms_in_HSE06": {"orbital_that_takes_the_carrier": "By Löwdin's projections at x = 0.5 and one k-point, which can make like atoms differ, it has 68% on Re1 (mostly d) and 11% on N1 (mostly p), and 1% on the half of the atoms that is furthest from the defect.", "bonds_and_near_distances_that_change_most_Å_from_-4_to_-5": ["N1–Re1 2.003 → 2.107", "N1–Si4 1.779 → 1.699", "Si2–Re1 2.443 → 2.389", "Si1–N1 1.740 → 1.689", "Si3–Re1 2.434 → 2.387", "N6–Re1 2.121 → 2.164"], "columns": "atom | place at x = 0, in Å from the defect's middle | move to x = 1, in Å | moments at x = 0 and 1, in μB | Bader charges likewise", "nearest_atoms": ["Si1 | -0.62 1.39 0.00 | 0.01 0.04 0.00 | 0.00 0.01 | 3.16 3.17", "N1 | -0.46 -0.34 0.00 | 0.01 0.09 0.00 | -0.03 0.05 | -2.00 -2.16", "Re1 | 1.25 -1.38 -0.01 | 0.03 -0.07 0.01 | 0.72 1.41 | 1.15 0.85", "Si2 | -0.11 -2.72 1.52 | 0.01 0.01 -0.03 | 0.01 0.05 | 2.20 2.15", "N2 | 1.03 1.87 0.00 | 0.01 0.05 0.00 | 0.00 0.00 | -2.39 -2.40", "Si3 | -0.12 -2.72 -1.52 | 0.02 0.01 0.03 | 0.05 0.05 | 2.22 2.15", "N3 | -1.47 1.91 1.46 | -0.02 0.05 -0.01 | 0.00 0.00 | -2.39 -2.40", "N4 | -1.47 1.91 -1.46 | -0.02 0.05 0.00 | -0.01 0.00 | -2.39 -2.40", "Si4 | -1.99 -1.25 0.00 | 0.11 0.07 0.00 | 0.00 0.01 | 3.15 3.16", "N5 | -0.49 4.39 0.00 | 0.00 0.01 0.00 | 0.00 0.00 | -2.31 -2.31", "N6 | 1.96 -0.23 -1.64 | 0.03 0.01 0.01 | 0.05 0.06 | -2.20 -2.24", "N7 | 1.96 -0.23 1.64 | 0.03 0.01 -0.01 | 0.07 0.06 | -2.21 -2.24", "N8 | 3.21 -2.27 0.00 | 0.06 -0.02 0.00 | 0.01 0.05 | -2.19 -2.24", "N9 | -4.25 -2.26 0.01 | -0.07 -0.03 0.00 | 0.00 0.00 | -2.30 -2.31"]}, "curves_in_HSE06": {"columns": "x | Q in u½Å | the cell's energy in eV above its own minimum, of Re_Si(-4) | of Re_Si(-5). Brackets mark a point that the curve leaves out, as one charge's electrons are changing their state there or before it, and a dash one that wasn't obtained.", "points": ["-2.50 | -3.98 | 2.605 | 5.285", "-1.85 | -2.94 | 1.406 | 3.571", "-1.21 | -1.93 | 0.601 | 2.196", "-0.58 | -0.93 | 0.139 | 1.146", "0.00 | 0.00 | 0.000 | 0.467", "0.25 | 0.40 | 0.026 | 0.265", "0.50 | 0.79 | 0.103 | 0.119", "0.75 | 1.19 | 0.233 | 0.030", "1.00 | 1.59 | 0.417 | 0.000", "1.54 | 2.45 | 1.002 | 0.145", "2.09 | 3.33 | 1.880 | 0.608", "2.65 | 4.21 | 3.055 | 1.408", "3.22 | 5.12 | (4.600) | 2.607"]}, "host_crystal": {"primitive_cell_Å": ["0.0000 0.0000 -2.9061", "3.8027 -6.5865 0.0000", "-7.6055 0.0000 0.0000"], "supercell_matrix": [[0, 2, 1], [0, 1, -1], [-4, -1, 0]], "nearest_image_Å": 13.2, "means_over_directions_in_r²SCAN": {"optical_permittivity": 4.02, "static_permittivity": 7.75, "mean_longitudinal_optical_phonon_meV": 130}, "masses_of_one_band_and_valley_in_HSE06": {"electron": {"density_of_states": 0.71, "harmonic_mean": 0.47}, "hole": {"density_of_states": 1.0, "harmonic_mean": 0.96}}}, "notes_on_the_results": {"notes_with_values_in_HSE06_unless_they_name_another_method": ["This Re_Si(-4) lies 0.67 eV above the lowest that was found at that charge, and so is metastable. The level between the two charges' lowest states is at 5.07 eV from the valence band's edge.", "Re_Si(-4) is never the lowest charge (a negative U), by at least 0.14 eV: -3 and -5 are equal at 5.20 eV from the valence band's edge.", "At its own structure Re_Si(-4) has a lower electronic state than the one whose values are given: by 0.21 eV in HSE06 (net spin 3 μB), 0.39 eV in DD-r²SCAN (net spin 3 μB), 0.39 eV in HISS (net spin 3 μB) and 0.15 eV in r²SCAN (net spin 3 μB).", "At the other charge's structure Re_Si(-4) has a lower electronic state than the one whose values are given: by 0.29 eV in HSE06 (net spin 3 μB), 0.41 eV in DD-r²SCAN (net spin 3 μB), 0.42 eV in HISS (net spin 3 μB) and 0.20 eV in r²SCAN (net spin 3 μB).", "In HSE06, DD-r²SCAN, HISS and r²SCAN the charge correction of Re_Si(-4) is large or fits poorly, so the level is less sure.", "In HSE06, DD-r²SCAN, HISS and r²SCAN the charge correction of Re_Si(-5) is large or fits poorly, so the level is less sure."]}, "run_times": ["HSE06 relaxation and search for lower electronic states in our DFT code, 4 runs (168 atoms): 25 to 33 s each on one H200.", "HSE06 in our DFT code: both charges' relaxations, the points of both curves, and the searches for lower electronic states (168 atoms): 219 s on one H200.", "HSE06 relaxation of the perfect supercell, and band edges in the primitive cell, in our DFT code (168 atoms): 27 s on one H200.", "HSE06 electron–phonon couplings with the band edges in our DFT code (168 atoms): 115 s on one H200.", "DD-r²SCAN in our DFT code: both charges' relaxations, the points of both curves, and the searches for lower electronic states (168 atoms): 291 s on one H200.", "DD-r²SCAN relaxation of the perfect supercell, and band edges in the primitive cell, in our DFT code (168 atoms): 17 s on one H200.", "HISS in our DFT code: both charges' relaxations, the points of both curves, and the searches for lower electronic states (168 atoms): 278 s on one H200.", "HISS relaxation of the perfect supercell, and band edges in the primitive cell, in our DFT code (168 atoms): 37 s on one H200.", "r²SCAN in our DFT code: both charges' relaxations, the points of both curves, and the searches for lower electronic states (168 atoms): 669 s on 32 vCPUs (AMD EPYC).", "r²SCAN relaxation of the perfect supercell, and band edges in the primitive cell, in our DFT code (168 atoms): 12 s on 32 vCPUs (AMD EPYC)."]}